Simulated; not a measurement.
{"material": "amorphous Ge₄₀Zr₄₀Hf₂₀ oxide", "family": "optical oxide films and glasses", "design": {"base": "Hf", "second": "Ge", "second_percent": 40, "third": "Zr", "third_percent": 40, "fourth": null, "fourth_percent": 0}, "nominal_atomic_percent": {"Ge": 13.33, "Hf": 6.67, "O": 66.67, "Zr": 13.33}, "method": "One cell of this glass, which learned potentials quenched from the melt and DFT then relaxed. One cell's values scatter about the glass's. Springs kept the hot anions from pairing. So fast a quench leaves more disorder than a real glass has, and the composition may really crystallise or unmix. VASP then calculated the cells in r²SCAN+rVV10 at one k-point, without spin. A cell counts as relaxed if no force is over 0.15 eV/Å. A learned potential proposes how the ions follow a strain or a field, and directions in which it slides are pinned. That can leave one cell's modulus a fifth too high. The moduli are Voigt's averages, an upper bound. Neighbours are counted within 1.32 times the cation's usual distance to its three nearest anions, and their means are over the cations. The mean bond length averages each kind of bond's median. The formation energy is from the elements' crystals and molecules, whose runs had their own cutoff and k-meshes, with no correction. The electrons' responses are plain r²SCAN's. The spectrum is of independent electrons on a finer mesh, with the empty bands raised by HSE06's shift. Tauc's line is fitted where α is 30,000 to 200,000 per cm, and no gap is given where it ends well below the cells' lowest transitions. The index is at 633 nm, from ε∞ in a finite field, with that spectrum's dispersion.", "check_against_measurements": {"summary": "Against measurements on dense films and bulk glasses of oxides and oxynitrides, this method's mean error, and its root-mean-square error in a change, were: density 1% low and 5% (45 cases); Young's modulus 18% low and 21% (29 cases); index 1% high and 3% (34 cases); dielectric constant κ 3% low and 37% (76 cases); Tauc gap 13% low and 23% (31 cases, and 1 with no value). Over amorphous materials of all sorts, they were 1% high and 2% for 50 bond lengths, and 1% high and 13% for 53 coordination numbers. No formation energy or thermal conductivity was compared.", "properties": {"density": {"bar": "met", "least_change_taken_as_resolved": "12%"}, "Young's modulus": {"bar": "missed, with an error in a change of 21% (23% among films), against a bar of 11% and 64% for predicting no change", "least_change_taken_as_resolved": "26%"}, "refractive index": {"bar": "missed, with an error in a change of 4.1% among films, against a bar of 3.5% and 19% for predicting no change", "least_change_taken_as_resolved": "7%"}, "dielectric constant κ": {"bar": "missed, with an error in a change of 37% (45% among films), against a bar of 15% and 90% for predicting no change", "least_change_taken_as_resolved": "57%"}, "Tauc gap": {"bar": "missed, with an error in a change of 23%, against a bar of 9% and 39% for predicting no change", "least_change_taken_as_resolved": "26%"}, "mean bond length": {"bar": "missed, with an error in a change of 2.7% among films, against a bar of 2% and 22% for predicting no change", "least_change_taken_as_resolved": "4%"}, "mean coordination number": {"bar": "missed, with an error in a change of 13% (15% among films), against a bar of 10% and 69% for predicting no change", "least_change_taken_as_resolved": "17%"}}}, "known_limit": "In the comparison with measurements, five of nine films with much La or Zr had a calculated κ of 1.6 to 1.8 times the measured one, though two of LaLuO₃ had a third too little. So a rise in κ that comes from adding either may not be real.", "atoms_in_the_cell": {"Ge": 13, "Hf": 7, "O": 66, "Zr": 13}, "density_g_per_cm3": 5.655, "youngs_modulus_gpa": 102.152, "mean_coordination": 5.455, "mean_bond_length_angstrom": 2.012, "formation_energy_ev_per_atom": -2.903, "static_dielectric_constant": 16.672, "refractive_index": 1.976, "tauc_gap_ev": 5.376, "bulk_modulus_gpa": 93.256, "shear_modulus_gpa": 38.769, "electronic_dielectric_constant": 3.793, "hse06_gap_between_levels_at_gamma_ev": 5.379, "failures": [], "structure_from_the_learned_potential": {"cubic_cell_side_angstrom": 10.952, "positions_angstrom": {"Ge": [[9.251, 3.87, 7.282], [7.838, 0.914, 2.827], [2.944, 6.163, 0.004], [6.814, 1.773, 10.772], [7.952, 10.335, 9.311], [3.778, 10.742, 9.532], [4.25, 10.281, 1.582], [4.052, 6.07, 4.96], [3.848, 3.189, 10.71], [6.12, 6.077, 1.737], [3.792, 2.291, 7.912], [0.545, 4.616, 9.081], [1.438, 10.039, 0.507]], "Hf": [[9.359, 3.923, 3.846], [0.503, 1.26, 2.92], [6.14, 5.169, 7.913], [10.034, 0.261, 7.424], [7.226, 10.468, 5.729], [0.246, 4.768, 1.426], [3.997, 0.839, 4.831]], "O": [[3.296, 10.015, 5.513], [4.161, 0.447, 0.171], [9.389, 3.773, 1.871], [3.913, 5.403, 3.392], [7.67, 6.443, 7.043], [7.236, 6.898, 0.56], [9.238, 10.893, 5.594], [8.197, 9.867, 7.599], [9.387, 8.595, 2.129], [2.614, 6.678, 5.726], [3.52, 4.781, 10.034], [10.03, 2.296, 7.266], [5.041, 7.503, 5.322], [7.436, 10.376, 3.704], [9.771, 7.806, 9.227], [4.207, 0.576, 8.041], [10.891, 6.707, 7.072], [6.403, 6.953, 3.166], [0.575, 10.439, 3.972], [0.328, 8.763, 0.022], [7.011, 5.16, 9.591], [10.114, 4.506, 5.857], [7.672, 4.844, 4.523], [9.521, 0.482, 2.644], [4.696, 6.432, 0.755], [0.897, 0.572, 6.546], [9.705, 4.702, 8.755], [6.848, 0.984, 1.398], [2.326, 8.675, 7.521], [5.036, 3.455, 7.638], [2.072, 10.197, 9.756], [1.771, 4.28, 4.893], [8.332, 8.338, 5.25], [4.655, 2.83, 4.225], [0.16, 8.133, 4.848], [3.137, 7.709, 10.204], [2.948, 2.287, 9.474], [1.251, 6.192, 9.472], [5.836, 9.477, 6.586], [0.884, 0.589, 1.085], [7.726, 2.373, 3.842], [2.276, 1.631, 4.01], [7.534, 8.893, 10.184], [4.753, 9.334, 9.096], [5.44, 5.135, 5.724], [9.521, 0.119, 9.408], [3.616, 3.114, 1.437], [10.556, 2.387, 4.441], [6.73, 4.473, 1.589], [2.666, 9.495, 1.639], [10.643, 5.507, 3.483], [5.128, 6.903, 8.269], [0.556, 3.851, 10.626], [1.929, 5.862, 1.365], [6.669, 0.531, 9.535], [3.017, 2.145, 6.358], [5.359, 9.1, 0.976], [1.266, 3.889, 7.681], [1.084, 3.196, 2.356], [6.013, 1.159, 5.663], [5.522, 2.851, 10.372], [9.745, 5.977, 0.468], [4.568, 0.109, 3.078], [8.244, 2.694, 10.52], [7.541, 3.668, 7.01], [10.865, 9.315, 7.438]], "Zr": [[8.183, 4.581, 0.164], [1.35, 9.633, 5.816], [6.336, 3.216, 5.201], [0.991, 2.702, 6.023], [9.253, 7.772, 7.308], [7.004, 6.746, 5.026], [0.639, 6.072, 5.267], [9.142, 7.88, 0.304], [9.673, 9.49, 3.846], [1.021, 8.155, 9.019], [4.306, 8.426, 7.106], [5.489, 7.91, 10.379], [2.945, 3.577, 3.232]]}}, "structure_relaxed_by_dft": {"cubic_cell_side_angstrom": 10.921, "positions_angstrom": {"Ge": [[9.222, 3.872, 7.275], [7.803, 0.915, 2.816], [2.904, 6.135, 10.891], [6.771, 1.779, 10.734], [7.936, 10.306, 9.31], [3.771, 10.714, 9.498], [4.255, 10.236, 1.575], [4.046, 6.079, 4.92], [3.809, 3.165, 10.661], [6.068, 6.033, 1.741], [3.787, 2.277, 7.871], [0.552, 4.581, 9.074], [1.426, 10.014, 0.504]], "Hf": [[9.313, 3.912, 3.844], [0.501, 1.263, 2.905], [6.117, 5.16, 7.9], [10.025, 0.265, 7.435], [7.22, 10.461, 5.728], [0.242, 4.763, 1.432], [3.996, 0.844, 4.812]], "O": [[3.302, 9.996, 5.511], [4.156, 0.448, 0.173], [9.353, 3.76, 1.872], [3.932, 5.405, 3.349], [7.649, 6.422, 7.027], [7.232, 6.85, 0.598], [9.228, 10.886, 5.596], [8.19, 9.867, 7.59], [9.377, 8.564, 2.134], [2.6, 6.688, 5.678], [3.49, 4.752, 9.961], [9.998, 2.293, 7.254], [5.025, 7.516, 5.29], [7.422, 10.343, 3.705], [9.739, 7.788, 9.199], [4.22, 0.567, 8.0], [10.888, 6.688, 7.08], [6.369, 6.933, 3.157], [0.579, 10.413, 3.962], [0.327, 8.724, 0.026], [6.971, 5.181, 9.584], [10.079, 4.505, 5.839], [7.64, 4.844, 4.521], [9.49, 0.494, 2.622], [4.677, 6.378, 0.71], [0.907, 0.572, 6.534], [9.678, 4.691, 8.755], [6.8, 0.986, 1.394], [2.32, 8.652, 7.499], [5.025, 3.441, 7.558], [2.057, 10.169, 9.714], [1.777, 4.275, 4.872], [8.314, 8.334, 5.252], [4.633, 2.833, 4.21], [0.144, 8.103, 4.845], [3.112, 7.698, 10.162], [2.918, 2.243, 9.425], [1.253, 6.16, 9.494], [5.869, 9.427, 6.582], [0.879, 0.607, 1.062], [7.7, 2.365, 3.85], [2.272, 1.629, 3.989], [7.506, 8.85, 10.158], [4.744, 9.301, 9.068], [5.422, 5.15, 5.709], [9.52, 0.098, 9.428], [3.606, 3.077, 1.42], [10.524, 2.382, 4.429], [6.684, 4.423, 1.598], [2.654, 9.475, 1.642], [10.614, 5.486, 3.47], [5.108, 6.888, 8.242], [0.568, 3.807, 10.616], [1.949, 5.815, 1.383], [6.646, 0.53, 9.501], [3.005, 2.131, 6.321], [5.343, 9.038, 0.97], [1.272, 3.879, 7.658], [1.075, 3.193, 2.358], [5.982, 1.161, 5.656], [5.486, 2.85, 10.291], [9.73, 5.952, 0.459], [4.576, 0.093, 3.077], [8.212, 2.693, 10.485], [7.511, 3.663, 7.003], [10.839, 9.289, 7.413]], "Zr": [[8.15, 4.575, 0.18], [1.351, 9.608, 5.799], [6.301, 3.221, 5.202], [0.987, 2.69, 5.997], [9.234, 7.754, 7.285], [6.979, 6.757, 5.01], [0.639, 6.062, 5.255], [9.118, 7.855, 0.305], [9.648, 9.467, 3.843], [1.029, 8.126, 8.991], [4.301, 8.425, 7.081], [5.48, 7.854, 10.325], [2.937, 3.581, 3.208]]}}, "run_times": ["melt and quench on the learned potential PET-MAD-S 1.6 (with VASP's single points, to correct its pressure), 6 runs (96 to 99 atoms): 3,349 to 8,182 s each on 4 vCPUs (AMD EPYC, Intel Xeon).", "r²SCAN+rVV10 relaxation in VASP, 6 runs (96 to 99 atoms): 535 to 903 s each on 16 vCPUs (AMD EPYC).", "r²SCAN response to a field in VASP, 4 runs (96 to 99 atoms): 1,412 to 2,053 s each on 16 vCPUs (AMD EPYC).", "r²SCAN+rVV10 force constants in VASP, 4 runs (96 to 99 atoms): 1,031 to 1,836 s each on 16 vCPUs (AMD EPYC).", "r²SCAN+rVV10 elastic constants in VASP, 6 runs (96 to 99 atoms): 1,391 to 2,886 s each on 16 vCPUs (AMD EPYC, Intel Xeon).", "HSE06 levels in VASP, 4 runs (96 to 99 atoms): 290 to 626 s each on 16 vCPUs (AMD EPYC, Intel Xeon).", "r²SCAN optical spectrum in VASP, 4 runs (96 to 99 atoms): 887 to 1,224 s each on 16 vCPUs (AMD EPYC)."]}